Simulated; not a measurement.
{"formula": "AuSeO3", "space_group": "P-1", "property": "Seebeck coefficient against doping and temperature", "of": {"carriers": "holes"}, "method": {"name": "Boltzmann equation at a constant relaxation time, on HSE06's bands with spin–orbit coupling, as our own script fitted them to its levels and r²SCAN's", "program": "The DFT code and BoltzTraP2 26.3.1", "known_error": "In our only tests with gaps over 1 eV in r²SCAN, on three oxides and TiCoSb, whose gaps reach 2.2 eV, it fell short of all 14 measured coefficients, typically by a third."}, "notes": ["BoltzTraP2 interpolated the bands from 281 k-points that symmetry leaves distinct, and misses further points near the edges by about 1 meV.", "Each mass is that of one parabolic band with as many holes and the same conductivity or Seebeck coefficient.", "The values without an axis are for grains of all orientations side by side. In so low a symmetry the axes are the conductivity's principal ones, which are found anew at each doping and temperature.", "While one sign of carrier conducts, the coefficient depends on how the relaxation time changes with energy, and not on its length. The second set of values has scattering in proportion to the density of states, which in doped crystals missed measurements by more, nearly always falling short, and sometimes had the wrong sign.", "The highest power factor is sought among the dopings of 10¹⁷ to 10²¹ per cm³ that give the coefficient the carriers' own sign, and leave the Fermi level within 0.5 eV of the gap.", "Doping only moves the Fermi level in the static crystal's bands, which is crude at 10²¹ per cm³. Phonon drag and polarons are left out, and whether the crystal can be so doped or so heated isn't calculated.", "The remaining notes are on the crystal's structure and ground state.", "In our tests on compounds of Rh, Ir, Pd, Pt or Au with oxygen or a halogen, the gap in r²SCAN+rVV10 was typically 30 to 50% narrower than HSE06's, which may itself be too wide.", "With spin–orbit coupling a gap in r²SCAN+rVV10 is usually too narrow, so it needn't be nearer the real one than the gap without."], "caution": "The crystal's structure or ground state is in some doubt; see the notes after the results.", "values": {"net_doping_per_cm3": [1e+18, 1e+19, 1e+20, 1e+21], "seebeck_coefficient_microvolt_per_K": {"300 K": [664, 466, 268, 87], "600 K": [732, 534, 336, 144], "900 K": [766, 567, 369, 171]}, "seebeck_coefficient_with_scattering_by_density_of_states_microvolt_per_K": {"300 K": [639, 441, 245, 56], "600 K": [695, 497, 298, 99], "900 K": [728, 529, 331, 130]}, "seebeck_coefficient_by_axis_microvolt_per_K": {"best conducting": {"300 K": [664, 465, 268, 85], "600 K": [730, 531, 333, 143], "900 K": [765, 567, 369, 173]}, "second": {"300 K": [669, 471, 273, 91], "600 K": [738, 539, 341, 145], "900 K": [766, 568, 369, 167]}, "third": {"300 K": [652, 454, 257, 91], "600 K": [734, 536, 339, 153], "900 K": [770, 572, 374, 177]}}, "conductivity_over_relaxation_time_1e18_per_ohm_m_s": {"300 K": [0.0095, 0.095, 0.94, 8.2], "600 K": [0.0076, 0.076, 0.75, 6.6], "900 K": [0.0058, 0.057, 0.57, 5.0]}, "conductivity_over_relaxation_time_by_axis_1e18_per_ohm_m_s": {"best conducting": {"300 K": [0.019, 0.19, 1.9, 17], "600 K": [0.015, 0.15, 1.5, 13], "900 K": [0.011, 0.11, 1.1, 9.9]}, "second": {"300 K": [0.0075, 0.075, 0.75, 6.8], "600 K": [0.0063, 0.063, 0.63, 5.5], "900 K": [0.0049, 0.048, 0.48, 4.2]}, "third": {"300 K": [0.0017, 0.017, 0.16, 1.3], "600 K": [0.0013, 0.013, 0.13, 1.1], "900 K": [0.001, 0.01, 0.099, 0.88]}}, "fermi_level_below_the_valence_band_top_eV": {"300 K": [-0.14, -0.08, -0.02, 0.08], "600 K": [-0.34, -0.22, -0.1, 0.05], "900 K": [-0.56, -0.38, -0.2, 0.0]}, "conductivity_mass_in_electron_masses": {"300 K": [3.0, 3.0, 3.0, 3.4], "600 K": [3.7, 3.7, 3.7, 4.3], "900 K": [4.9, 4.9, 5.0, 5.6]}, "seebeck_mass_in_electron_masses": {"300 K": [3.8, 3.8, 3.7, 3.0], "600 K": [3.2, 3.2, 3.1, 2.9], "900 K": [2.7, 2.7, 2.7, 2.5]}, "highest_power_factor_over_relaxation_time_1e10_W_per_m_K2_s": {"300 K": 8.5, "600 K": 14, "900 K": 15}, "doping_at_that_power_factor_per_cm3": {"300 K": 3e+20, "600 K": 6e+20, "900 K": 8e+20}, "seebeck_coefficient_at_that_power_factor_microvolt_per_K": {"300 K": 172, "600 K": 181, "900 K": 191}, "gap_of_these_bands_eV": 2.17}, "structure": {"cell": {"a": 4.481, "b": 4.754, "c": 7.35, "alpha": 80.81, "beta": 79.92, "gamma": 87.64}, "sites": [["Au", "1a", 0, 0, 0], ["Au", "1b", 0, 0, 0.5], ["Se", "2i", 0.4573, 0.6063, 0.2477], ["O", "2i", 0.1781, 0.6284, 0.1081], ["O", "2i", 0.265, 0.663, 0.4571], ["O", "2i", 0.3893, 0.0554, 0.8208]], "relaxed_in": "r²SCAN+rVV10", "starting_structure": "a calculated one from the Alexandria database"}, "ground_state": {"method": "r²SCAN+rVV10", "program": "dft", "energy_above_hull_meV_per_atom": 33, "magnetic_order": "none"}, "notes_on_the_results": {"notes": ["The bands are r²SCAN's, corrected by a fit to HSE06's own levels at 50 k-points. Near the edges the fit misses a point that is left out of it by about 3 meV, on average.", "The bands have a gap of 2.17 eV, against a gap of 1.25 eV in r²SCAN with spin–orbit coupling.", "Within 0.3 eV of their top, the valence bands have maxima at the zone-boundary point k = (0.5, 0, 0) (one valley) and at the zone-boundary point k = (0, 0.5, 0) (one valley, 0.14 eV lower). Here k is in the reciprocal axes of the conventional cell. Valleys with a barrier of under 15 meV between them count as one.", "The remaining notes are on the crystal's structure and ground state.", "The crystal's relaxation moved far from the starting structure.", "Learned potentials relaxed some other structures of this formula and put them higher, and DFT didn't calculate them, so one may still be lower."]}, "run_times": {"this_property": ["r²SCAN single point (10 atoms, 72 k-points): 12 s on 4 vCPUs (AMD EPYC).", "r²SCAN single point (10 atoms, 280 k-points): 10 s on 16 vCPUs (AMD EPYC).", "r²SCAN single point with band energies (10 atoms, 72 k-points, bands at 239 k-points): 7 s on 16 vCPUs (AMD EPYC).", "r²SCAN single point with band energies (10 atoms, 72 k-points, bands at 67 k-points): 24 s on 4 vCPUs (AMD EPYC).", "r²SCAN+SOC single point with band energies, 5 runs (10 atoms, 72 k-points): from 10 s (bands at 14 k-points) to 33 s (bands at 91 k-points) on 16 vCPUs, summing to 1.8 min.", "Gaussian-process model of a hybrid's correction to the bands, 3 runs: 1 to 2 s each on 4 vCPUs (AMD EPYC), summing to 4 s.", "HSE06+SOC single point with band energies, 2 runs (10 atoms, 24 k-points, light settings): 70 s (bands at 20 k-points) and 95 s (bands at 16 k-points) on 16 vCPUs (Intel Xeon).", "BoltzTraP2, band interpolation and Boltzmann transport (10 atoms, 4 bands, 281 irreducible k-points): 5 s on 4 vCPUs (AMD EPYC).", "BoltzTraP2, band interpolation and search for valleys (10 atoms, 4 bands, 281 irreducible k-points): 3 s on 4 vCPUs (AMD EPYC).", "Together these used 80 vCPU-minutes."]}}